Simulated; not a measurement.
{"formula": "NbCoAuZn", "space_group": "P4mm", "property": "altermagnetism and spin splitting", "method": {"name": "r²SCAN", "program": "dft", "known_error": "Its classing of a given order agreed with a second analysis for all 137 antiferromagnets in our tests, so it is as sure as the calculated order and structure."}, "notes": ["In the calculated order, spins are opposed in all of the Co–Co pairs at 2.89 Å and in none at 4.08 Å. The real crystal's pattern can be another.", "The values leave out spin–orbit coupling.", "The remaining notes are on the crystal's structure and ground state.", "r²SCAN puts the magnetic metals Cr, Fe and Co too low in energy beside many of their compounds, so one that has been made can seem unstable, most of all where that element is among its competing phases.", "r²SCAN can give a metal moments that are too large, or that the real one lacks, and can choose the wrong order."], "structure": {"cell": {"a": 2.886, "c": 7.124}, "sites": [["Nb", "1a", 0, 0, 0], ["Co", "1b", 0.5, 0.5, 0.2345], ["Au", "1b", 0.5, 0.5, 0.6984], ["Zn", "1a", 0, 0, 0.4369]], "relaxed_in": "r²SCAN", "starting_structure": "a calculated one from the Alexandria database"}, "values": {"is_altermagnet": false, "largest_spin_moment_within_a_sphere_μB": 1.53}, "ground_state": {"method": "r²SCAN", "program": "dft", "energy_above_hull_meV_per_atom": 38, "magnetic_order": "antiferromagnetic"}, "notes_on_the_results": {"notes": ["It isn't an altermagnet, since a translation takes one spin's atoms to the other's, which makes the two spins' bands the same at every k-point. None of the orders that were searched is one."]}}